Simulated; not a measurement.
{"formula": "BaAuAl3", "space_group": "I4mm", "property": "orbital make-up of the electronic states", "method": {"name": "r²SCAN, with Löwdin's projections of the states", "program": "our DFT code", "known_error": "In our tests on 61 crystals, our DFT code and VASP agreed within 0.05 eV on a centre and 1 point on a share nine times in ten, but another choice of orbitals often changes a share by 10 to 60% of itself, and typically moves a centre by 0.1 eV, or by 0.3 for an early metal's d and 0.7 for a metal's p."}, "notes": ["Our DFT code projects the states on free atoms' orbitals, made orthogonal by Löwdin's method, and our own script averages over energy, so counts and shares are approximate.", "A shell's centre is the mean energy of the middle 80% of its filled states, over all its element's atoms, and its marks are the means around their 10% and 90% points. Its count includes its share of the bonds, so a formally empty shell has one too.", "Energies are from the Fermi level, and states are counted down to −12 eV, or −17 for Ba 5p and Al 3p. A shell may have gaps between its marks, so its centre is a mean and needn't be a level. Weight in a distant band can pull a mark far out, and the centre too.", "Densities of states are of both spins, and are converged to about 5%, except beside narrow peaks and in dips. Those at the Fermi level are averaged over about 0.1 eV, so beside a steep edge they take in its tail.", "The rest of the states lies in shells that aren't named, such as most elements' outer s, or in no orbital, as between the atoms. Most metals' empty p shells aren't projected on, so their neighbours' counts and shares take in part of that weight.", "The empty d shell of Ba is projected on for the shares, and not for the counts.", "The d shell of Ba is wide enough to take in part of the neighbours' states, so its weight at the Fermi level can be too high.", "These states are calculated without spin–orbit coupling, which would split Au 5d and Ba 5p."], "structure": {"cell": {"a": 4.497, "c": 11.357}, "sites": [["Ba", "2a", 0, 0, 0], ["Au", "2a", 0, 0, 0.3706], ["Al", "2a", 0, 0, 0.6089], ["Al", "4b", 0, 0.5, 0.2494]], "relaxed_in": "r²SCAN", "starting_structure": "a calculated one from the Open Quantum Materials Database"}, "values": {"filled_shells": {"Ba 5p": {"electrons_per_atom": 5.9, "centre_eV": -13.21, "lower_mark_eV": -13.4, "upper_mark_eV": -11.8}, "Au 5d": {"electrons_per_atom": 9.6, "centre_eV": -5.24, "lower_mark_eV": -6.0, "upper_mark_eV": -4.1}, "Al 3p": {"electrons_per_atom": 2.4, "centre_eV": -2.76, "lower_mark_eV": -7.3, "upper_mark_eV": -0.5}}, "states_at_the_fermi_level_per_eV_per_atom": 0.44, "mean_states_per_eV_per_atom_in_ranges_from_the_fermi_level": {"−1.5 to 0 eV": 0.51, "−0.3 to 0 eV": 0.44, "0 to 0.3 eV": 0.42, "0 to 1.5 eV": 0.31}, "shares_at_the_fermi_level_percent": {"Al 3p": 54, "Ba 5d": 27, "Au 5d": 4, "the rest": 15}, "states_at_the_fermi_level_per_eV_per_atom_of_its_element": {"Ba 5d": 0.59, "Au 5d": 0.084, "Al 3p": 0.4}}, "ground_state": {"method": "r²SCAN", "program": "our DFT code", "energy_above_hull_meV_per_atom": 0, "magnetic_order": "none"}, "notes_on_the_results": {"notes": ["Within 1.5 eV of the Fermi level the density of states, per eV and atom and averaged over about 0.1 eV, is highest (0.62) at −1.10 eV. It stays above half of that from −2.38 to +0.53 eV, which reaches beyond those 1.5 eV. Within 1.5 eV of the Fermi level it is lowest (0.21) at +1.00 eV."]}, "run_times": {"this_property": ["Our DFT code, r²SCAN single point with density of states, 2 runs (5 atoms, 9×9×9 k-mesh, 16×16×16 k-mesh for the density of states): 44 to 48 s each on 4 vCPUs (AMD EPYC).", "Of these, the runs added for the analysis of the shells (methods run: r²SCAN) used 3.2 vCPU-minutes.", "Of these, the runs added for the analysis of the Fermi level (methods run: r²SCAN) used 2.9 vCPU-minutes.", "A calculation may also rest on runs that weren't added for it."]}}